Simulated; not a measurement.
{"film": "Ni", "face": "Ni(111)", "precursor": "Ni(dmap)2", "co_reactants": ["chd"], "abbreviations": {"Hdmap": "1-dimethylamino-2-propanol, C5H13NO", "dmap": "1-dimethylamino-2-propoxide, C5H12NO", "chd": "1,3-cyclohexadiene, C6H8", "C6H6": "benzene, C6H6"}, "about": "A calculated cycle of thermal atomic layer deposition (ALD), in growth on one face of the film itself, so it says nothing of nucleation on another material. Its values are calculated, and use a measurement only where they say so. The precursor and the process may never have been tried, and volatility wasn't calculated. * marks an adsorbed species, (g) a gas and (s) a solid. Formulas show which atoms are joined, and no multiple bonds.", "caveat": "In rev-vdW-DF2's tests of this slab with Cl, CO and an adatom, a finer k-mesh than the energies' moved an energy of adsorption by up to 0.01 eV (0.8%), a wider cell (where the site was the same) by 0.007 eV (0.4%), and more held layers by 0.01 eV (0.6%), where the percentages are of those energies' mean size. r²SCAN+rVV10 makes the clean slab a stronger magnet than rev-vdW-DF2 does (0.81 μB an atom against 0.65), and can stand apart on it: counted from CH₄ and H₂, it puts a C atom 0.48 eV higher, against at most 0.13 on the pure metals without spin.", "series": ["Thermal ALD on Ni(111) with chd, in which the metal's precursor changes", "Thermal ALD on Ni(111) from Ni(dmap)2, in which the co-reactant changes", "Thermal ALD from Ni(dmap)2 and chd, in which the film or its face changes"], "conditions": "Ni(dmap)2 at 10 Pa for 2 s, then chd at 100 Pa for 10 s, each followed by 5 s in vacuum.", "method": {"slab": "The slab was cut from the crystal at rev-vdW-DF2's lattice (a = 3.497 Å), and is 6.1 Å thick, with its lowest 50% of atoms held. It's a magnet in rev-vdW-DF2, with up to 0.7 μB on an atom, and the learned potentials that proposed its structures take no spin.", "dft": "Plane-wave PAW DFT in our DFT code. Each adsorbed fragment and each step was calculated alone on a slab about 11 to 14 Å wide. Learned potentials proposed poses and paths, and rev-vdW-DF2 gave the structures and the adsorbates' harmonic vibrations. r²SCAN+rVV10, optB88-vdW and RPBE are single points on those. optB88-vdW is close kin to rev-vdW-DF2, so their agreement shows little. RPBE has no dispersion, and can leave a molecule unbound on those structures, which acts as a false barrier to its landing, so its kinetics means little for bulky precursors.", "network": "The steps were listed by rule: the loss of each ligand, the scissions of small fragments, chosen transfers of H and of ligands, and the ways to volatile products. A step outside that list may be faster. A metal complex or silane that any of our cycles doses is taken only in the pose in which it lands, even where a step makes it on the face. Some have a form that is lower by 0.2 to about 2 eV, so such a step can be far too slow. A larger ligand breaks down only by the one or two routes that a rough search with the learned potential PET-MAD found easiest, and takes H in one order. That choice matters: for one Ru precursor, adding other cycles' carbon fragments cut the growth 7 to 600 times, and the precursor's own deposition thousands of times.", "rates": "Harmonic transition-state theory, on the adsorbates' own modes less a saddle's lowest, with those under 50 cm⁻¹ raised to that, and ideal gases with their full entropy. There's no tunnelling, and equivalent paths count once. Diffusion and a molecule's landing in its adsorbed state are assumed to have no barrier. An atom joins or leaves a solid, with no barrier, as a bare adatom. On a flat face a lone one usually lies well above the solid, so the last ligand may leave more easily at a real step or island. A metal atom can also do so with one of the face's O, as at a kink, and in a further run with one halogen. Either can give etching, which may or may not be real. Where DFT's layers of a compound film's own elements, or of Al or Zn, gather into islands, atoms also pass straight between those and the solids, which can speed etching as well as growth, though a step's values are a lone adatom's. Other atoms first have to leave theirs.", "simulation": "Our own mean-field rate equations, with 15 sites a nm² and nothing fitted to measurements, ran from the clean face for up to 100 cycles. Residues can go on building up for thousands, so even a growth that isn't marked as still changing may later fall, or stop. By-products never return, one with a metal, Si or B but no C or H leaves no faster than its vapour pressure in that functional allows (where it isn't also a reactant, and the calculated solids and 100 Pa of O2 can make it up; RPBE's is often many powers of ten above the others', and can give false etching), and the face keeps its structure. In a cycle, residues stay on top and block the face, and a solid that their chemical potentials favour is only noted. The precursor was also run by itself, on the steps that all its cycles on this face share, and once more with its metal's carbides, nitrides, oxides and phosphides free to grow and one atomic layer of the film within reach. Any carbon of its own can also become graphite, with no barrier, in a third such run, and in no other. In those three its own O, and its N except on a nitride, are crowded as its other fragments are. No other solid has a surface of its own, so the model can miss the growth of an oxide that ends a real window. The cycles ended sooner only where they repeated exactly, or were very slow to integrate. Any others are marked as still changing if their deposit varied by over 5% plus 0.005 atoms a nm² in the last 30, unless they swing. A swing's mean can depend on the time steps. Bare foreign adatoms that are under 1e-20 a site name no solid, unless the face also holds islands of them, or bare carbon chains.", "crowding": "A fragment's binding weakens as in DFT's layers of it, or of one with the same two or more atoms other than H, and steeply beyond the densest, which a small cell can make too sharp for a large ligand. Any other, and NH3, is raised by the layer's spreading pressure times its van der Waals footprint, and if it's volatile by at most its binding. Any attraction in DFT's layers is left out, unless single atoms gather into islands. A gas with a calculated vapour pressure counts as volatile above 1e-4 Pa, a sharp switch that can itself start or stop the growth. Only this cycle's own layers lend their curves, so another cycle on this face may crowd the same fragment differently. A molecule that may lie on top of the layer takes almost no room, so one that evaporates slowly can pile up past a layer. A metal complex's saddle is raised as its reactants are, and any other by the mean of its two sides. There are no hydrogen bonds between unlike species, so NH3 and H2O are hindered too much. In 5678 of our rev-vdW-DF2 calculations of a fragment or a saddle in a layer of another, made after this rule was chosen, the mean rise was 0.52 eV, and 0.80 eV by this rule, whose mean error was 0.50 eV (77% of the rises' mean size). 40% of those layers were of O, CO, Cl or F, and 75% on pure metals. A full layer can jam, since a step's products need their whole size in it, which can give a false lack of growth. Growth can be very sensitive to those sizes: making one residue 7% smaller cut one cycle's a hundredfold, and giving fragments that differ only in H their own sizes, in place of one, moved some onsets by over 200 K, in several functionals alike. The model also assumes that H crowds only H, that bare metal atoms crowd only each other, that a co-reactant's own O, N, halogen, Si, B, Al or Zn species crowd only each other (but for O beside a halide or oxide precursor), and that all the rest crowd each other. In DFT's layers those groups do crowd each other. The assumption stands in for a real layer's defects and for reactions on top of it, so the groups' amounts can add up to more than a real face holds. One further run has a single group. Where a layer was calculated in two cells, and its lone fragment binds more strongly in the wider one than in the narrower, that gain is left out, as is any smaller repulsion."}, "checks_against_measurements": ["This model missed our pass mark against published processes (70% of each outcome right, and temperatures within 50 K, better than guessing their median and 75% in order). So did an earlier version, whose cases guided its changes. It ran at its own doses, on flat faces, and is fitted to no case, but wasn't built blind to any. Growth counted, self-limited or not, at any temperature that the paper tried, unless one foreign solid stayed favoured. The figures are rev-vdW-DF2's. Its new cases are too few for a pass. Of 6 processes that grew the metal, it grew it in 3, but all of those are just old cases with one more dose. In 6 that grew an oxide or a nitride, it grew no metal, but nothing else either. For 7 precursors, its temperatures of decomposition were a mean 219 K from the published ones (42% of the absolute temperature; +162 K with its sign), or 120 K (23%; +40 K) if their carbon can become graphite, against 85 K for guessing their median. Many of the published ones are only upper bounds, and one is disputed. On the old cases, which are no test of the changes, it grew the metal in 19 of the 24 that did (RPBE in 4, and rev-vdW-DF2 in 2 if every adsorbate crowds every other), and wrongly in 3 of the 11 that didn't. It was off by 78 K (16%; +58 K) in 18 lowest reported temperatures of growth, against 47 K for guessing, and by 267 K (50%; +255 K) in 8 of decomposition, or 126 K (24%; +37 K) with graphite, against 86 K. Temperatures outside 50 to 650 °C count as those ends, and without graphite 9 of the 15 precursors didn't decompose below 650 °C. Most of the processes that grew the metal burn the ligands of Ru, Rh or Ir, and none confirms the model's growth from a chloride, or of a silicide or an aluminide.", "The model also missed our pass mark on published processes for Co, Cu, Ni, Pt, W and four nitrides, with no silicide or aluminide among them. They were listed beforehand, but the model was then changed after runs on closely related cycles, and a few weren't calculated. In rev-vdW-DF2 it grew the metal in 13 of 15 that did (7 if every adsorbate crowds every other, and 4 in RPBE), though two of those were only a Cu precursor's own decomposition. The count stayed at 13 until more of nitrogen's steps were added, which made it 14, but that came after these results had been seen, so the gain is no test. It grew the metal in just 2 of 12 more that had been set aside as poorer tests. It grew a conducting nitride in 2 of 10 that did, and only from 450 °C. Of 28 that gave an oxide, another nitride or nothing, it wrongly grew the conductor in 11 (4 with that crowding), and nothing in 14. With O₂ or O₃ as the only co-reactant, all 12 processes of Co, Cu, Ni and W really gave oxides, but it gave the metal in 7. It was off by a mean 122 K (23% of the absolute temperature; +89 K with its sign) in 11 lowest reported temperatures of growth, most of all on the nitrides, against 79 K for guessing their median. In 11 temperatures of decomposition, many only bounds and none on Cu or Ni, it was off by 264 K (51%; +264 K), or 135 K (26%; +84 K) with graphite, against 66 K. Those figures count as 650 °C the 2 that didn't grow below that, and the 7 that didn't decompose (1 with graphite).", "Against the tabulated enthalpies of 26 whole reactions of 12 precursors (halides, carbonyls and RuO₄), for each molecule of precursor, the mean absolute error was 1.57 eV (47% of the mean size) in rev-vdW-DF2, 1.59 (47%) in r²SCAN+rVV10, 1.94 (57%) in optB88-vdW and 1.76 (52%) in RPBE. Every one was too far uphill in every method, so the methods' spread doesn't show this error. VASP repeated three of them in all but RPBE, and was a further 0.05 to 0.36 eV uphill (2% to 13% of the error). In rev-vdW-DF2, 93 differences between them of over 0.3 eV (5.1 on average) were 15% off, and 95% had the right sign. So rev-vdW-DF2 missed our pass mark (0.5 eV and 15%). For 3 that burn two precursors' ligands, the mean absolute error was 5.53 eV (8.9% of the mean size) in rev-vdW-DF2, 4.46 (7.1%) in r²SCAN+rVV10, 5.67 (9.1%) in optB88-vdW and 4.88 (7.8%) in RPBE. So rev-vdW-DF2 missed our pass mark (the same).", "Against 15 barriers of small molecules on Ru, Rh, Ir and NiAl, derived from measurements (three are those of functionals that match molecular beams, one of them RPBE), the mean absolute error was 0.41 eV (46% of the mean size) in rev-vdW-DF2, 0.50 (55%) in r²SCAN+rVV10, 0.35 (39%) in optB88-vdW and 0.16 (18%) in RPBE. On average rev-vdW-DF2 put the 7 from the gas 0.56 eV (77%) too low, the 5 splittings on the surface 0.29 eV (31%) too low and the 3 recombinations 0.28 eV (22%) too high. In rev-vdW-DF2, 29 differences between them of over 0.2 eV (0.87 on average) were 58% off, and 86% had the right sign. So rev-vdW-DF2 missed our pass mark (0.2 eV and 25%, with differences under 50% off and 85% right in sign). RPBE met it. Trends between faces are barely tested. No measured case had a halogen, a precursor or a large ligand, or was on Mo or a silicide.", "Against 9 binding energies of H, O and small molecules on Ru, Rh and Ir, derived from measurements, the mean absolute error was 0.33 eV (29% of the mean size) in rev-vdW-DF2, 0.49 (43%) in r²SCAN+rVV10, 0.33 (29%) in optB88-vdW and 0.29 (25%) in RPBE. In rev-vdW-DF2, all of them were too strong. RPBE's error is mostly that of NH₃ and two alkanes, which it binds too weakly or not at all. In rev-vdW-DF2, 7 differences between them of over 0.2 eV (0.61 on average) were 25% off, and 100% had the right sign. So rev-vdW-DF2 missed our pass mark (0.2 eV and 25%, with differences under 50% off and 85% right in sign). Trends between faces are barely tested. No measured case had a halogen, a precursor or a large ligand, or was on Mo or a compound."], "this_network": {"fragments": 97, "steps": {"with a saddle": 142, "with no saddle on their lowest proposed path": 2}, "layers": 17}, "how_steps_are_given": "Each functional's list is the reaction energy and the barrier (electronic, in eV), and log10 of the rate constant per second at 200, 300 and 400 °C. All are for the bare face, and count from reactants that lie apart, so crowding changes them. A rate is the constant times each reactant's coverage, and a landing's is for one site at its dose's pressure. The bonds and the prefactor are rev-vdW-DF2's, and the prefactor goes with the electronic barrier at 300 °C. The lists of fastest steps rank only scissions, chosen transfers and desorption, and not additions or most other reverse steps, which may be faster.", "cycle": {"simulation": "rev-vdW-DF2's at 275 °C", "outcome": "self-limited growth, with solid C favoured", "its last cycle's balance for each Ni atom, to two figures, without traces but with side reactions, which an endless supply of gas can make huge": "Ni(dmap)2(g) + 3e+06 chd(g) → Ni(s) + 1.9 CH3N(CH3)CH2C(CH3)O(g) + 0.12 cyclo[CH2CH2CH2CH2CHCH](g) + 3e+06 C6H6(g) + 0.1 HCN(g) + 3e+06 H2(g) + 0.1 H2O(g)", "route": "One closed route along that cycle's net flows, for one unit of Ni. Others run beside it, so its net reaction needn't be the balance. On balance this route takes up no chd.", "net": {"reaction": "Ni(dmap)2(g) → Ni(s) + 2 CH3N(CH3)CH2C(CH3)O(g) + H2(g)", "electronic energy, and free energy at 200, 300 and 400 °C with each gas at 1 bar, in eV": {"rev-vdW-DF2": [1.03, -1.21, -1.61, -2.01], "r²SCAN+rVV10": [1.39, -0.84, -1.24, -1.64], "optB88-vdW": [1.13, -1.11, -1.51, -1.9], "RPBE": [0.17, -2.07, -2.47, -2.86]}, "agreement": "The functionals agree on the sign at 300 °C, where they differ by up to 1.23 eV, or 72% of its mean size.", "by_other_methods": {"about": "Enthalpy at 298 K, partly from measurement. The gases and the solid's free atoms are in each method, in Gaussians, with rev-vdW-DF2's vibrations. The atoms condense by their elements' measured enthalpies of sublimation (CRC Handbook, 2000), and a compound forms from its elements in rev-vdW-DF2. It has no spin–orbit coupling, whose lowering of a heavy atom would put deposition further downhill. No rate or simulation uses it. Against the tabulated enthalpies of 12 reductions of gaseous halides and oxides by H₂, the mean absolute error was 0.46 eV (20% of the mean size) in ωB97M-V, 0.55 (23%) in ωB97M(2) and 0.35 (15%) in CCSD(T). So ωB97M-V missed our pass mark (0.5 eV and 15%). On the 26 reactions by which the slabs' methods were checked, the mean absolute error was 0.72 eV (21% of the mean size) in ωB97M-V, 0.85 (25%) in ωB97M(2) and 0.32 (9.4%) in CCSD(T). On the 3 that burn ligands, the mean absolute error was 1.68 eV (2.7% of the mean size) in ωB97M-V, 1.68 (2.7%) in ωB97M(2) and 0.32 (2.1%) in CCSD(T) (on the 1 that gave a value). No scored case had Rh or Ir. The double hybrid ωB97M(2) can break down on Ni and Co complexes: it gives 4.0 eV for Ni(CO)4 → Ni + 4 CO, over twice CCSD(T)'s 1.9. No scored case had Co.", "enthalpy_at_25_°C_eV": {"CCSD(T)": 1.46, "ωB97M-V": 0.66, "ωB97M(2)": 1.64}}}, "doses": [{"dose": "Ni(dmap)2", "sum": "Ni(dmap)2(g) → Ni(s) + 2 CH3N(CH3)CH2C(CH3)O(g) + H2(g)", "steps": [{"step": "Ni(dmap)2(g) → Ni(dmap)2*", "rev-vdW-DF2": [-2.28, 0.0, 3.7, 3.7, 3.6], "r²SCAN+rVV10": [-2.98, 0.0, 3.7, 3.7, 3.6], "optB88-vdW": [-2.53, 0.0, 3.7, 3.7, 3.6], "RPBE": [0.22, 0.22, -3.9, -3.4, -3.0]}, {"step": "Ni(dmap)2* → Ni(CH3N(CH3)CH2C(CH3)O)(dmap)* + H*", "rev-vdW-DF2": [-0.42, 0.79, 7.4, 8.6, 9.5], "r²SCAN+rVV10": [-0.34, 1.04, 4.7, 6.4, 7.7], "optB88-vdW": [-0.31, 0.86, 6.6, 8.0, 9.0], "RPBE": [0.09, 0.63, 9.1, 10.0, 10.7], "bonds_at_the_saddle": "C–H 1.68 Å", "log10_prefactor": 15.6}, {"step": "Ni(CH3N(CH3)CH2C(CH3)O)(dmap)* → Ni(dmap)* + CH3N(CH3)CH2C(CH3)O*", "note": "Its lowest proposed path had no saddle. Any further barrier is the height of a pose on that path over the lowest one.", "rev-vdW-DF2": [0.13, 0.61, 7.5, 8.7, 9.6], "r²SCAN+rVV10": [0.05, 0.53, 8.3, 9.4, 10.2], "optB88-vdW": [0.16, 0.57, 7.9, 9.0, 9.9], "RPBE": [-0.26, 0.49, 8.8, 9.8, 10.5], "log10_prefactor": 14.1}, {"step": "Ni(dmap)* → Ni(CH3N(CH3)CH2C(CH3)O)* + H*", "rev-vdW-DF2": [0.11, 0.9, 5.8, 7.2, 8.2], "r²SCAN+rVV10": [0.34, 1.04, 4.4, 6.0, 7.2], "optB88-vdW": [0.17, 0.95, 5.3, 6.8, 7.8], "RPBE": [0.05, 0.99, 4.9, 6.4, 7.5], "bonds_at_the_saddle": "C–H 1.62 Å", "log10_prefactor": 15.1}, {"step": "Ni(CH3N(CH3)CH2C(CH3)O)* → Ni* + CH3N(CH3)CH2C(CH3)O*", "rev-vdW-DF2": [0.37, 0.68, 3.7, 4.9, 5.8], "r²SCAN+rVV10": [0.16, 0.35, 7.2, 7.8, 8.2], "optB88-vdW": [0.4, 0.71, 3.4, 4.7, 5.6], "RPBE": [1.12, 1.53, -5.4, -2.6, -0.6], "bonds_at_the_saddle": "Ni–O 2.56 Å", "log10_prefactor": 10.9}, {"step": "CH3N(CH3)CH2C(CH3)O* → CH3N(CH3)CH2C(CH3)O(g)", "times": "2", "rev-vdW-DF2": [1.6, 1.6, 3.7, 6.5, 8.5], "r²SCAN+rVV10": [2.11, 2.11, -1.7, 2.1, 4.8], "optB88-vdW": [1.68, 1.68, 2.9, 5.9, 7.9], "RPBE": [-0.38, 0.0, 13.0, 13.1, 13.1], "log10_prefactor": 20.6}, {"step": "2 H* → H2*, with no saddle by assumption", "note": "Many starts of H2* fell apart as they relaxed on the learned potential PET-MAD, so the simulation lets it split and rejoin with no saddle, beside any path that has one. DFT didn't test that.", "reaction_energy_eV": {"rev-vdW-DF2": 0.82, "r²SCAN+rVV10": 0.85, "optB88-vdW": 0.79, "RPBE": 0.76}}, {"step": "H2* → H2(g)", "rev-vdW-DF2": [0.26, 0.26, 11.8, 12.2, 12.4], "r²SCAN+rVV10": [0.35, 0.35, 10.9, 11.4, 11.7], "optB88-vdW": [0.2, 0.2, 12.5, 12.7, 12.9], "RPBE": [0.0, 0.0, 13.0, 13.1, 13.1], "log10_prefactor": 14.4}, {"step": "Ni* → Ni(s)", "reaction_energy_eV": {"rev-vdW-DF2": -1.17, "r²SCAN+rVV10": -1.26, "optB88-vdW": -1.11, "RPBE": -1.05}}]}]}, "competing_reactions": {"fastest_steps_of_each_reactant_and_ligand": {"Ni(dmap)2*": [{"step": "Ni(dmap)2* → Ni(CH3N(CH3)CH2C(CH3)O)(dmap)* + H*", "values": "as above"}, {"step": "Ni(dmap)2* → Ni(CH3N(CH2)CH2CH(CH3)O)(dmap)* + H*", "rev-vdW-DF2": [-0.37, 0.81, 5.6, 6.8, 7.7], "r²SCAN+rVV10": [-0.42, 0.89, 4.8, 6.2, 7.2], "optB88-vdW": [-0.21, 0.92, 4.5, 5.9, 6.9], "RPBE": [0.2, 1.14, 2.1, 4.0, 5.3], "bonds_at_the_saddle": "C–H 1.53 Å", "log10_prefactor": 14.0}, {"step": "Ni(dmap)2* + H* → Ni(dmap)* + Hdmap*", "note": "Its top is the highest of several saddles.", "rev-vdW-DF2": [0.39, 0.95, 4.1, 5.8, 7.0], "r²SCAN+rVV10": [0.66, 1.14, 2.0, 4.1, 5.5], "optB88-vdW": [0.41, 0.99, 3.7, 5.4, 6.7], "RPBE": [-0.14, 1.03, 3.2, 5.0, 6.3], "bonds_at_the_saddle": "Ni–O 1.96 Å, O–H 1.44 Å", "log10_prefactor": 14.1}, {"step": "Ni(dmap)2* → Ni(dmap)2(g)", "rev-vdW-DF2": [2.28, 2.28, -6.0, -1.9, 1.1], "r²SCAN+rVV10": [2.98, 2.98, -13.4, -7.9, -4.1], "optB88-vdW": [2.53, 2.53, -8.7, -4.0, -0.8], "RPBE": [-0.22, 0.0, 13.0, 13.1, 13.1], "log10_prefactor": 18.2}], "chd*": [{"step": "chd* → cyclo[CH2CHCHCHCHCH]* + H*", "rev-vdW-DF2": [-0.55, 0.15, 12.5, 12.6, 12.6], "r²SCAN+rVV10": [-0.64, 0.11, 12.8, 12.9, 12.9], "optB88-vdW": [-0.47, 0.26, 11.3, 11.6, 11.8], "RPBE": [-0.35, 0.3, 10.8, 11.2, 11.5], "bonds_at_the_saddle": "C–H 1.38 Å", "log10_prefactor": 13.8}, {"step": "chd* → chd(g)", "rev-vdW-DF2": [1.8, 1.8, -1.3, 2.0, 4.3], "r²SCAN+rVV10": [1.96, 1.96, -3.0, 0.6, 3.1], "optB88-vdW": [1.71, 1.71, -0.4, 2.7, 4.9], "RPBE": [0.13, 0.13, 13.0, 13.1, 13.1], "log10_prefactor": 17.8}], "dmap*": [{"step": "dmap* → CH3N(CH3)CH2C(CH3)O* + H*", "rev-vdW-DF2": [0.16, 0.87, 5.5, 6.9, 7.9], "r²SCAN+rVV10": [0.29, 1.0, 4.2, 5.8, 7.0], "optB88-vdW": [0.25, 0.97, 4.5, 6.1, 7.2], "RPBE": [0.39, 1.01, 4.1, 5.7, 6.8], "bonds_at_the_saddle": "C–H 1.50 Å", "log10_prefactor": 14.6}, {"step": "dmap* → CH3N(CH2)CH2CH(CH3)O* + H*", "rev-vdW-DF2": [0.04, 0.88, 5.1, 6.4, 7.4], "r²SCAN+rVV10": [0.11, 0.9, 4.9, 6.3, 7.3], "optB88-vdW": [0.13, 0.99, 3.9, 5.5, 6.6], "RPBE": [0.28, 1.08, 2.9, 4.6, 5.9], "bonds_at_the_saddle": "C–H 1.53 Å", "log10_prefactor": 14.2}]}, "the_precursor_alone": {"about": "One dose and purge of the precursor on the clean face at 400 °C, in rev-vdW-DF2's simulation.", "gases_given_off_less_taken_up_per_nm2": {"CH3N(CH3)CH2C(CH3)O(g)": 92, "H2(g)": 63, "Ni(dmap)2(g)": -48, "HCN(g)": 3.1, "CO(g)": 2.8, "CO2(g)": 0.14, "C2H2(g)": 0.03}, "left_on_each_nm2": {"C2*": 4.7, "C*": 0.093}, "one_of_its_routes": "Ni(dmap)2(g) → Ni(s) + 2 CH3N(CH3)CH2C(CH3)O(g) + H2(g)", "steps": [{"step": "Ni(dmap)2(g) → Ni(dmap)2*", "values": "as above"}, {"step": "Ni(dmap)2* → Ni(CH3N(CH3)CH2C(CH3)O)(dmap)* + H*", "values": "as above"}, {"step": "Ni(CH3N(CH3)CH2C(CH3)O)(dmap)* → Ni(dmap)* + CH3N(CH3)CH2C(CH3)O*", "values": "as above"}, {"step": "Ni(dmap)* → Ni(CH3N(CH3)CH2C(CH3)O)* + H*", "values": "as above"}, {"step": "Ni(CH3N(CH3)CH2C(CH3)O)* → Ni* + CH3N(CH3)CH2C(CH3)O*", "values": "as above"}, {"step": "CH3N(CH3)CH2C(CH3)O* → CH3N(CH3)CH2C(CH3)O(g)", "times": "2", "values": "as above"}, {"step": "2 H* → H2*, with no saddle by assumption", "values": "as above"}, {"step": "H2* → H2(g)", "values": "as above"}, {"step": "Ni* → Ni(s)", "values": "as above"}]}, "by_thermodynamics": {"about": "Each reactant's most favourable overall reaction by itself or with the film, whatever its rate, among the calculated solids and this network's gases, by rev-vdW-DF2's free energy at 300 °C.", "Ni(dmap)2": {"reaction": "Ni(dmap)2(g) → Ni(s) + 3 C(s) + CO2(g) + N2(g) + 6 CH4(g)", "electronic energy, and free energy at 200, 300 and 400 °C with each gas at 1 bar, in eV": {"rev-vdW-DF2": [-3.19, -8.85, -9.89, -10.92], "r²SCAN+rVV10": [-3.03, -8.68, -9.73, -10.75], "optB88-vdW": [-3.25, -8.9, -9.94, -10.97], "RPBE": [-5.11, -10.76, -11.8, -12.83]}, "agreement": "The functionals agree on the sign at 300 °C, where they differ by up to 2.07 eV, or 20% of its mean size."}, "chd": {"reaction": "chd(g) → 4 C(s) + 2 CH4(g)", "electronic energy, and free energy at 200, 300 and 400 °C with each gas at 1 bar, in eV": {"rev-vdW-DF2": [-2.61, -3.19, -3.29, -3.38], "r²SCAN+rVV10": [-2.76, -3.33, -3.44, -3.53], "optB88-vdW": [-2.65, -3.22, -3.32, -3.42], "RPBE": [-2.14, -2.71, -2.81, -2.91]}, "agreement": "The functionals agree on the sign at 300 °C, where they differ by up to 0.63 eV, or 20% of its mean size."}}, "decomposition_in_the_gas": {"method": "Single points in Gaussian bases in our DFT code, on PBE0-D3(BJ) structures, for the single steps that a search with the learned potential OrbMol-v2 found likeliest. Saddles have transition-state theory's rates, and bonds that break without one a ceiling, from rejoining at every collision. The rates are for 10 Pa of the vapour in 100 Pa of N2, and are forward ones alone, so less is lost where the products rejoin. Surfaces, chains and routes of several steps aren't counted, and can be far faster. Against 5 measured rates of silanes' and aluminium alkyls' eliminations at high pressure, the rates were off by a mean factor of 18.1 in ωB97M-V, 19.8 in PBE0-D3(BJ) and 86.0 in r²SCAN-D4. As free-energy barriers, in ωB97M-V, 8 differences between them of over 0.2 eV (0.68 on average) were 29% off, and 100% had the right sign. So ωB97M-V missed our pass mark (tenfold, with differences under 50% off and 85% right in sign). No transition metal's rate was checked, nor the slowing at low pressure. These rates aren't in the simulation.", "Ni(dmap)2": {"fastest_at_400_°C": "Ni(dmap)2 → NiH(dmap) + CH3N(CH3)CH2C(CH3)O", "doubts": ["Some of these results are doubtful; see the notes after them."], "log10 of the calculated channels' forward rate per second at 200, 300 and 400 °C": {"ωB97M-V": [-4.7, -1.4, 0.9], "PBE0-D3(BJ)": [-3.3, -0.3, 1.9], "r²SCAN-D4": [-3.3, 0.2, 2.5], "ωB97M(2)": [-8.7, -3.2, 0.1], "CCSD(T)": [-6.8, -1.6, 0.8]}, "notes_on_the_results": {"doubts": ["The total lacks Ni(dmap)2 → Ni(dmap)(CH3) + CH3N(CH3)CH2CHO, which has no rate but may be faster.", "The fastest channel, Ni(dmap)2 → NiH(dmap) + CH3N(CH3)CH2C(CH3)O, needs a change of spin, so its real rate may be lower by many powers of ten.", "ωB97M-V's energy of Ni(dmap)2 → NiH(dmap) + CH3N(CH3)CH2C(CH3)O is 44 kJ/mol below CCSD(T)'s 293 (both electronic), so the main value is unsure.", "The energy of Ni(dmap)2 → NiH(dmap) + CH3N(CH3)CH2C(CH3)O by ωB97M(2) lies 49 kJ/mol outside the other functionals' 243 to 262 (all electronic). Either side may be wrong."]}}, "chd": {"fastest_at_400_°C": "chd → cyclo[CH2CHCHCHCHCH] + H", "doubts": ["A molecule with a ring or a multiple bond often falls apart fastest by a shift of hydrogen, a retro-ene step or its ring's opening, which the total lacks."], "log10 of a ceiling on the calculated channels' forward rate per second at 200, 300 and 400 °C": {"ωB97M-V": [-17.9, -11.9, -7.6], "PBE0-D3(BJ)": [-15.8, -10.2, -6.2], "r²SCAN-D4": [-14.8, -9.3, -5.4], "ωB97M(2)": [-18.4, -12.3, -7.9], "CCSD(T)": [-18.5, -12.3, -8.0]}}}}, "simulated_growth": {"about": "Simulated every 25 °C. Growth is the metal's atoms a nm² in the last cycle, and counts from 0.15. It's unlimited, as in chemical vapour deposition, if it's over 30 or if a dose of the precursor by itself still deposits over a quarter as much after 200 to 1,900 s of it, on the shared steps, which lack any traps or routes that this cycle's add. That deposit may then still be changing, by tenfold or more. What one reactant deposits otherwise is named at about that share, and etching is a net loss of the metal. Such rates assume an endless supply of gas. Self-limited growth needn't be saturated, since the cycle may clear the residues that stop a reactant by itself. A window is where growth is self-limited, the metal's share of the deposit is within 9 at.% of the film's, the precursor doesn't go on depositing with its residues, and no foreign solid is named. One is named only if it's favoured at the end of every dose (in unlimited growth, of the precursor's), among the elements and the incomplete set of compounds, nearly all binary, that were calculated. The face also has to hold over one atom a nm² of each of its foreign elements, even if only in whole ligands, so a solid may be favoured within a window too. Of several, the one that gains most for each of its atoms is named, though another may be more stable. All four functionals put every checked deposition from a halide, a carbonyl or RuO4 too far uphill, by about half of its enthalpy's mean size, so a lack of growth, or etching, may be false even where they agree.", "doubt": "With no Hubbard U, rev-vdW-DF2 forms NiO from its elements with a static energy of -1.50 eV, 40% less in size than r²SCAN+rVV10's -2.51, so it may miss an oxide. The precursor's carbon has no sink in the model's main runs, so any that stays shuts the face, and limits the growth by assumption. A lack of deposition by the precursor alone, or a window's upper end, is therefore no sign that it's stable. In the other limit, if its carbon can also become graphite with no barrier, which may be too easy, the precursor alone first goes on depositing at 150 °C in rev-vdW-DF2. Only bare C atoms and chains become graphite, so any other fragments can jam the face, and delay that by over 100 K.", "rev-vdW-DF2": {"outcomes": {"50 °C": "no growth of Ni", "75 to 100 °C": "no growth of Ni, with solid C favoured", "125 to 150 °C": "self-limited growth, with solid C favoured", "175 to 200 °C": "self-limited growth, with solid C favoured; the precursor by itself deposits more if its residues can form Ni3C (which is unstable to its elements at 300 °C, and so stands for an impure film)", "225 to 325 °C": "self-limited growth, with solid C favoured", "350 to 425 °C": "self-limited growth, with solid C favoured; the precursor by itself deposits more if its residues can form Ni3C (which is unstable to its elements at 300 °C, and so stands for an impure film)", "450 to 650 °C": "no growth of Ni, with solid C favoured; the precursor by itself deposits more if its residues can form Ni3C (which is unstable to its elements at 300 °C, and so stands for an impure film)"}, "°C": [100, 150, 200, 250, 300, 350, 400], "Ni in a cycle": [0.012, 0.47, 0.76, 3.2, 4.2, 2.8, 3.3], "Ni from the precursor alone, with no sink for its carbon": [0, 0, 0, 0.0098, 0.024, 0.048, 0.12], "the same if its residues can form solids": [0, 0, 0.37, 0.51, 0.67, 0.75, 0.88], "Ni from the precursor alone, if its residues can form solids, and its carbon graphite, with no barrier": [0, 0.19, 0.34, 0.46, 0.6, 0.7, 0.84], "still_changing_in_the_last_cycle": "75 and 125 °C", "earlier_cycles_that_did_grow_where_the_last_doesn't,_if_ten_or_more": {"75 °C": 72, "100 °C": 24}, "C left in broken ligands by its first dose": [11, 11, 11, 9.6, 7.8, 8.6, 9.5], "at_100_°C_where_the_cycles_give_no_growth": {"left_on_each_nm2": {"CH3N(C)CH2CCH*": 3.2, "CH3N(C)CHC*": 0.37, "H*": 0.19, "CHCCHCHC*": 0.055}, "most_limiting_step": "Ni(dmap)2* → Ni(CH3N(CH3)CH2C(CH3)O)(dmap)* + H*, in the dose and purge of Ni(dmap)2. Its barrier on the bare face is 0.79 eV. Made ten times faster both ways, it raises the growth a few cycles later from 0.012 to 0.033, the most of 24 tried that pile up no residue. Over the last 20 of 200 more cycles the mean growth is 0.027 with that haste, and 0.01 without."}}, "r²SCAN+rVV10": {"outcomes": {"50 to 75 °C": "no growth of Ni, with solid NiO favoured", "100 to 175 °C": "no growth of Ni, with solid C favoured", "200 to 425 °C": "self-limited growth, with solid C favoured", "450 to 650 °C": "no growth of Ni, with solid C favoured"}, "°C": [100, 150, 200, 250, 300, 350, 400], "Ni in a cycle": [0, 0.063, 0.15, 0.68, 0.99, 1.1, 1.1], "Ni from the precursor alone, with no sink for its carbon": [0, 0, 0, 0, 0, 0, 0], "Ni from the precursor alone, if its residues can form solids, and its carbon graphite, with no barrier": [0.021, 0.028, 1.9, 11, 120, 1100, 7400], "C left in broken ligands by its first dose": [11, 12, 11, 9.3, 9.0, 9.1, 9.5], "at_175_°C_where_the_cycles_give_no_growth": {"left_on_each_nm2": {"CHCCHCHC*": 3.5, "CH3N(C)CH2CCH*": 0.19, "CCHCHC*": 0.14, "CHC*": 0.11}, "most_limiting_step": "chd(g) → chd*, in the dose and purge of chd. Its barrier on the bare face is 0.00 eV. Made ten times faster both ways, it raises the growth a few cycles later from 0.1 to 0.41, the most of 45 tried that pile up no residue. Over the last 20 of 200 more cycles the mean growth is 0.41 with that haste, and 0.1 without."}}, "optB88-vdW": {"outcomes": {"50 °C": "no growth of Ni", "75 °C": "no growth of Ni, with solid C favoured", "100 to 300 °C": "self-limited growth, with solid C favoured", "325 °C": "self-limited growth, with solid C favoured; the precursor by itself deposits more if its residues can form Ni3C (which is unstable to its elements at 300 °C, and so stands for an impure film)", "350 to 475 °C": "unlimited growth, with solid C favoured", "500 to 650 °C": "no growth of Ni, with solid C favoured"}, "°C": [100, 150, 200, 250, 300, 350, 400], "Ni in a cycle": [0.22, 5.0, 13, 15, 15, 9.9, 10], "Ni from the precursor alone, with no sink for its carbon": [0.024, 0, 0.021, 0.27, 0.66, 3.6, 12], "the same if its residues can form solids": [0.024, 0, 0.84, 2.0, 3.5, 4.1, 4.4], "Ni from the precursor alone, if its residues can form solids, and its carbon graphite, with no barrier": [0.024, 0.25, 0.8, 1.8, 2.9, 3.6, 4.0], "still_changing_in_the_last_cycle": "100 °C", "C left in broken ligands by its first dose": [11, 11, 11, 10, 7.4, 8.9, 9.4], "at_75_°C_where_the_cycles_give_no_growth": {"left_on_each_nm2": {"CH3N(C)CH2CH(CH3)O*": 2.1, "CH3N(C)CH2CCH*": 0.2, "H*": 0.094}, "most_limiting_step": "Ni(dmap)2* → Ni(CH3N(CH3)CH2C(CH3)O)(dmap)* + H*, in the dose and purge of Ni(dmap)2. Its barrier on the bare face is 0.86 eV. Made ten times faster both ways, it raises the growth a few cycles later from 0.046 to 0.32, the most of 18 tried that pile up no residue. Over the last 20 of 200 more cycles the mean growth is 0.24 with that haste, and 0.046 without."}}, "RPBE": {"outcomes": {"50 to 650 °C": "no growth of Ni"}, "°C": [100, 150, 200, 250, 300, 350, 400], "Ni in a cycle": [0, 0, 0, 0, 0, 0, 0], "Ni from the precursor alone, with no sink for its carbon": [0, 0, 0, 0, 0, 0, 0], "Ni from the precursor alone, if its residues can form solids, and its carbon graphite, with no barrier": [0, 0, 0, 0, 0, 0, 0], "C left in broken ligands by its first dose": [0, 0, 0, 0, 0, 0, 0], "at_400_°C_where_the_cycles_give_no_growth": {"left_on_each_nm2": {}, "most_limiting_step": "Ni(dmap)2* → Ni(CH3N(CH3)CH2C(CH3)O)(dmap)* + H*, in the dose and purge of Ni(dmap)2. Its barrier on the bare face is 0.63 eV. Made ten times faster both ways, it raises the growth a few cycles later from 0.0001 to 0.00099, the most of 11 tried that pile up no residue. Over the last 20 of 200 more cycles the mean growth is 0.00099 with that haste, and 0.0001 without."}}, "rev-vdW-DF2, if every adsorbate crowds every other": {"50 °C": "no growth of Ni", "75 to 100 °C": "no growth of Ni, with solid C favoured", "125 to 200 °C": "self-limited growth, with solid C favoured", "225 to 400 °C": "self-limited growth, with solid C favoured; the precursor by itself deposits more if its residues can form Ni3C (which is unstable to its elements at 300 °C, and so stands for an impure film)", "425 to 450 °C": "unlimited growth, with solid C favoured; the precursor by itself deposits more if its residues can form Ni3C (which is unstable to its elements at 300 °C, and so stands for an impure film)", "475 to 650 °C": "no growth of Ni, with solid C favoured; the precursor by itself deposits more if its residues can form Ni3C (which is unstable to its elements at 300 °C, and so stands for an impure film)"}}, "one_simulated_cycle": {"about": "Cycle 6 of rev-vdW-DF2's simulation at 275 °C, on each nm². Only the largest amounts are given.", "doses": [{"dose": "Ni(dmap)2", "gases_given_off_less_taken_up": {"CH3N(CH3)CH2C(CH3)O(g)": 7.9, "H2(g)": 5.5, "Ni(dmap)2(g)": -4.2, "HCN(g)": 0.42, "C6H6(g)": 0.065}, "left_after_its_purge": {"CHCCHCHC*": 2.4, "CCHCHCCHC*": 1.0, "O*": 0.42, "CCHCHC*": 0.18}}, {"dose": "chd", "gases_given_off_less_taken_up": {"chd(g)": -13000000, "C6H6(g)": 13000000, "H2(g)": 13000000, "cyclo[CH2CH2CH2CH2CHCH](g)": 0.48, "H2O(g)": 0.42, "CH4(g)": 0.16, "C2H4(g)": 0.16}, "left_after_its_purge": {"CHCCHCHC*": 2.3, "CCHCHC*": 0.56, "CCHCHCCHC*": 0.53, "C2*": 0.29, "CHC*": 0.16}}]}, "simulated_window_up_to_400_°C": {"rev-vdW-DF2": "none", "r²SCAN+rVV10": "none", "optB88-vdW": "none", "RPBE": "none", "agreement": "No functional has one.", "rev-vdW-DF2, if every adsorbate crowds every other": "none", "self-limited growth, without the window's other conditions": {"rev-vdW-DF2": "125 to 400 °C", "r²SCAN+rVV10": "200 to 400 °C", "optB88-vdW": "100 to 325 °C", "RPBE": "none"}}}